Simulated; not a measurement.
{"formula": "Ba4B2ON4", "space_group": "Cmce", "property": "shifts of the vibrations at Γ with pressure", "method": {"name": "harmonic modes at Γ, from force constants by perturbation theory in r²SCAN, in cells with 2% less and more volume, with the shape and atoms relaxed", "program": "The DFT code, with our own scripts for the modes and their slopes", "known_error": "In our tests on 14 insulators without moments, half of 62 measured slopes, all under 10 cm⁻¹ per GPa, were met within 0.4, and nine in ten within 1.1."}, "notes": ["A Grüneisen parameter is −d ln ν/d ln V, and a slope is that times the frequency over the bulk modulus, both at zero pressure and 0 K.", "Under 50 cm⁻¹ neither a Grüneisen parameter nor a slope counts as a value, since a small error in the forces can change them much.", "In our tests, two codes' Grüneisen parameters differed by up to 0.15 for lines above 170 cm⁻¹, and mostly by up to 0.4 for those from 90 to 150, and none under 90 was compared. For a line near 90 cm⁻¹ that pressure softens fast, they were −5.9 and −4.4.", "Polar modes are taken at their transverse frequencies.", "The remaining notes are on the crystal's structure and ground state.", "The gap in r²SCAN is typically 20 to 30% too narrow, by our tests."], "structure": {"cell": {"a": 15.813, "b": 7.295, "c": 7.323}, "sites": [["Ba", "8d", 0.1741, 0, 0], ["Ba", "8f", 0, 0.1936, 0.3065], ["B", "8d", 0.3623, 0, 0], ["O", "4a", 0, 0, 0], ["N", "16g", 0.1342, 0.13, 0.6289]], "relaxed_in": "r²SCAN", "starting_structure": "a measured one from the Crystallography Open Database"}, "values": {"highest_mode_slope_cm-1_per_GPa": 9.2, "highest_mode_gruneisen_parameter": 0.31, "least_gruneisen_parameter_of_modes_from_50_cm-1": 0.01, "modes": [{"frequency_cm-1": 35, "symmetry": "B1g", "allowed_in": "Raman", "gruneisen_parameter": null, "slope_cm-1_per_GPa": null, "kinetic_energy_and_motion": "Ba 94%"}, {"frequency_cm-1": 61, "symmetry": "B2g", "allowed_in": "Raman", "gruneisen_parameter": 3.3, "slope_cm-1_per_GPa": 3.5, "kinetic_energy_and_motion": "Ba 97%"}, {"frequency_cm-1": 62, "symmetry": "B1u", "allowed_in": "infrared", "gruneisen_parameter": 1.5, "slope_cm-1_per_GPa": 1.6, "kinetic_energy_and_motion": "Ba 96%"}, {"frequency_cm-1": 69, "symmetry": "B1g", "allowed_in": "Raman", "gruneisen_parameter": 0.4, "slope_cm-1_per_GPa": 0.4, "kinetic_energy_and_motion": "Ba 77%, N 18%"}, {"frequency_cm-1": 71, "symmetry": "B2u", "allowed_in": "infrared", "gruneisen_parameter": 2.1, "slope_cm-1_per_GPa": 2.6, "kinetic_energy_and_motion": "Ba 97%"}, {"frequency_cm-1": 75, "symmetry": "B1u", "allowed_in": "infrared", "gruneisen_parameter": 2.3, "slope_cm-1_per_GPa": 2.9, "kinetic_energy_and_motion": "Ba 98%"}, {"frequency_cm-1": 76, "symmetry": "Ag", "allowed_in": "Raman", "gruneisen_parameter": 2.0, "slope_cm-1_per_GPa": 2.5, "kinetic_energy_and_motion": "Ba 99%"}, {"frequency_cm-1": 76, "symmetry": "B2g", "allowed_in": "Raman", "gruneisen_parameter": 1.2, "slope_cm-1_per_GPa": 1.6, "kinetic_energy_and_motion": "Ba 96%"}, {"frequency_cm-1": 77, "symmetry": "B3g", "allowed_in": "Raman", "gruneisen_parameter": 2.0, "slope_cm-1_per_GPa": 2.7, "kinetic_energy_and_motion": "Ba 98%"}, {"frequency_cm-1": 84, "symmetry": "Ag", "allowed_in": "Raman", "gruneisen_parameter": 1.8, "slope_cm-1_per_GPa": 2.6, "kinetic_energy_and_motion": "Ba 100%"}, {"frequency_cm-1": 84, "symmetry": "B2u", "allowed_in": "infrared", "gruneisen_parameter": 3.5, "slope_cm-1_per_GPa": 5.0, "kinetic_energy_and_motion": "Ba 94%"}, {"frequency_cm-1": 85, "symmetry": "Au", "allowed_in": "neither Raman nor infrared", "gruneisen_parameter": 1.2, "slope_cm-1_per_GPa": 1.8, "kinetic_energy_and_motion": "Ba 99%"}, {"frequency_cm-1": 97, "symmetry": "Au", "allowed_in": "neither Raman nor infrared", "gruneisen_parameter": 1.9, "slope_cm-1_per_GPa": 3.2, "kinetic_energy_and_motion": "Ba 98%"}, {"frequency_cm-1": 101, "symmetry": "B1g", "allowed_in": "Raman", "gruneisen_parameter": 1.6, "slope_cm-1_per_GPa": 2.7, "kinetic_energy_and_motion": "Ba 81%, N 18%"}, {"frequency_cm-1": 102, "symmetry": "B1u", "allowed_in": "infrared", "gruneisen_parameter": 2.0, "slope_cm-1_per_GPa": 3.4, "kinetic_energy_and_motion": "N 58%, Ba 32%"}, {"frequency_cm-1": 104, "symmetry": "B2g", "allowed_in": "Raman", "gruneisen_parameter": 1.5, "slope_cm-1_per_GPa": 2.7, "kinetic_energy_and_motion": "Ba 87%"}, {"frequency_cm-1": 105, "symmetry": "B1g", "allowed_in": "Raman", "gruneisen_parameter": 2.5, "slope_cm-1_per_GPa": 4.4, "kinetic_energy_and_motion": "N 51%, Ba 41%"}, {"frequency_cm-1": 111, "symmetry": "Ag", "allowed_in": "Raman", "gruneisen_parameter": 1.9, "slope_cm-1_per_GPa": 3.7, "kinetic_energy_and_motion": "Ba 98%"}, {"frequency_cm-1": 121, "symmetry": "B2u", "allowed_in": "infrared", "gruneisen_parameter": 0.8, "slope_cm-1_per_GPa": 1.7, "kinetic_energy_and_motion": "Ba 74%, N 20%"}, {"frequency_cm-1": 123, "symmetry": "B3u", "allowed_in": "infrared", "gruneisen_parameter": 2.3, "slope_cm-1_per_GPa": 4.8, "kinetic_energy_and_motion": "Ba 85%"}, {"frequency_cm-1": 132, "symmetry": "B3g", "allowed_in": "Raman", "gruneisen_parameter": 0.4, "slope_cm-1_per_GPa": 0.8, "kinetic_energy_and_motion": "Ba 90%"}, {"frequency_cm-1": 135, "symmetry": "B2g", "allowed_in": "Raman", "gruneisen_parameter": 1.4, "slope_cm-1_per_GPa": 3.3, "kinetic_energy_and_motion": "N 71%, B 17%; shifts BN₂ groups"}, {"frequency_cm-1": 138, "symmetry": "B1u", "allowed_in": "infrared", "gruneisen_parameter": 0.7, "slope_cm-1_per_GPa": 1.6, "kinetic_energy_and_motion": "Ba 72%, N 25%"}, {"frequency_cm-1": 149, "symmetry": "B2u", "allowed_in": "infrared", "gruneisen_parameter": 1.3, "slope_cm-1_per_GPa": 3.2, "kinetic_energy_and_motion": "N 51%, Ba 37%"}, {"frequency_cm-1": 161, "symmetry": "Au", "allowed_in": "neither Raman nor infrared", "gruneisen_parameter": 2.7, "slope_cm-1_per_GPa": 7.3, "kinetic_energy_and_motion": "O 56%, N 42%"}, {"frequency_cm-1": 162, "symmetry": "B3g", "allowed_in": "Raman", "gruneisen_parameter": 1.7, "slope_cm-1_per_GPa": 4.6, "kinetic_energy_and_motion": "Ba 89%"}, {"frequency_cm-1": 168, "symmetry": "B1u", "allowed_in": "infrared", "gruneisen_parameter": 2.7, "slope_cm-1_per_GPa": 7.7, "kinetic_energy_and_motion": "N 68%; shifts BN₂ groups"}, {"frequency_cm-1": 179, "symmetry": "B3u", "allowed_in": "infrared", "gruneisen_parameter": 2.97, "slope_cm-1_per_GPa": 9.1, "kinetic_energy_and_motion": "N 99%; turns BN₂ groups"}, {"frequency_cm-1": 179, "symmetry": "B1g", "allowed_in": "Raman", "gruneisen_parameter": 2.43, "slope_cm-1_per_GPa": 7.4, "kinetic_energy_and_motion": "N 81%, B 17%; shifts BN₂ groups"}, {"frequency_cm-1": 183, "symmetry": "B2u", "allowed_in": "infrared", "gruneisen_parameter": 1.94, "slope_cm-1_per_GPa": 6.0, "kinetic_energy_and_motion": "N 73%"}, {"frequency_cm-1": 185, "symmetry": "B2g", "allowed_in": "Raman", "gruneisen_parameter": 2.38, "slope_cm-1_per_GPa": 7.5, "kinetic_energy_and_motion": "N 77%, B 22%; shifts BN₂ groups"}, {"frequency_cm-1": 189, "symmetry": "B1g", "allowed_in": "Raman", "gruneisen_parameter": 1.59, "slope_cm-1_per_GPa": 5.1, "kinetic_energy_and_motion": "N 75%, B 19%; shifts BN₂ groups"}, {"frequency_cm-1": 190, "symmetry": "B3u", "allowed_in": "infrared", "gruneisen_parameter": 1.79, "slope_cm-1_per_GPa": 5.8, "kinetic_energy_and_motion": "N 65%, Ba 23%; shifts BN₂ groups"}, {"frequency_cm-1": 193, "symmetry": "B3g", "allowed_in": "Raman", "gruneisen_parameter": 1.79, "slope_cm-1_per_GPa": 5.9, "kinetic_energy_and_motion": "N 75%; shifts BN₂ groups"}, {"frequency_cm-1": 193, "symmetry": "B1u", "allowed_in": "infrared", "gruneisen_parameter": 1.78, "slope_cm-1_per_GPa": 5.9, "kinetic_energy_and_motion": "N 71%, B 18%; shifts BN₂ groups"}, {"frequency_cm-1": 194, "symmetry": "Ag", "allowed_in": "Raman", "gruneisen_parameter": 2.64, "slope_cm-1_per_GPa": 8.7, "kinetic_energy_and_motion": "N 100%; turns BN₂ groups"}, {"frequency_cm-1": 194, "symmetry": "B2u", "allowed_in": "infrared", "gruneisen_parameter": 1.76, "slope_cm-1_per_GPa": 5.8, "kinetic_energy_and_motion": "N 71%"}, {"frequency_cm-1": 197, "symmetry": "B2g", "allowed_in": "Raman", "gruneisen_parameter": 1.34, "slope_cm-1_per_GPa": 4.5, "kinetic_energy_and_motion": "N 85%; turns BN₂ groups"}, {"frequency_cm-1": 211, "symmetry": "Au", "allowed_in": "neither Raman nor infrared", "gruneisen_parameter": 1.8, "slope_cm-1_per_GPa": 6.5, "kinetic_energy_and_motion": "N 85%; shifts BN₂ groups"}, {"frequency_cm-1": 246, "symmetry": "B3u", "allowed_in": "infrared", "gruneisen_parameter": 0.48, "slope_cm-1_per_GPa": 2.0, "kinetic_energy_and_motion": "O 87%"}, {"frequency_cm-1": 260, "symmetry": "B1u", "allowed_in": "infrared", "gruneisen_parameter": 1.43, "slope_cm-1_per_GPa": 6.3, "kinetic_energy_and_motion": "O 92%"}, {"frequency_cm-1": 263, "symmetry": "B2u", "allowed_in": "infrared", "gruneisen_parameter": 1.34, "slope_cm-1_per_GPa": 6.0, "kinetic_energy_and_motion": "O 89%"}, {"frequency_cm-1": 273, "symmetry": "B3g", "allowed_in": "Raman", "gruneisen_parameter": 1.47, "slope_cm-1_per_GPa": 6.8, "kinetic_energy_and_motion": "N 91%; turns BN₂ groups"}, {"frequency_cm-1": 293, "symmetry": "Ag", "allowed_in": "Raman", "gruneisen_parameter": 1.07, "slope_cm-1_per_GPa": 5.3, "kinetic_energy_and_motion": "N 81%, B 17%; shifts BN₂ groups"}, {"frequency_cm-1": 314, "symmetry": "Au", "allowed_in": "neither Raman nor infrared", "gruneisen_parameter": 0.97, "slope_cm-1_per_GPa": 5.2, "kinetic_energy_and_motion": "N 58%, O 41%"}, {"frequency_cm-1": 369, "symmetry": "B1u", "allowed_in": "infrared", "gruneisen_parameter": 1.08, "slope_cm-1_per_GPa": 6.8, "kinetic_energy_and_motion": "O 88%"}, {"frequency_cm-1": 370, "symmetry": "B2u", "allowed_in": "infrared", "gruneisen_parameter": 1.1, "slope_cm-1_per_GPa": 6.9, "kinetic_energy_and_motion": "O 87%"}, {"frequency_cm-1": 593, "symmetry": "B1u", "allowed_in": "infrared", "gruneisen_parameter": 0.01, "slope_cm-1_per_GPa": 0.1, "kinetic_energy_and_motion": "B 76%, N 24%; turns BN₂ groups"}, {"frequency_cm-1": 593, "symmetry": "B2u", "allowed_in": "infrared", "gruneisen_parameter": 0.01, "slope_cm-1_per_GPa": 0.1, "kinetic_energy_and_motion": "B 76%, N 24%; turns BN₂ groups"}, {"frequency_cm-1": 593, "symmetry": "B1g", "allowed_in": "Raman", "gruneisen_parameter": 0.01, "slope_cm-1_per_GPa": 0.1, "kinetic_energy_and_motion": "B 77%, N 23%; turns BN₂ groups"}, {"frequency_cm-1": 593, "symmetry": "B2g", "allowed_in": "Raman", "gruneisen_parameter": 0.01, "slope_cm-1_per_GPa": 0.1, "kinetic_energy_and_motion": "B 77%, N 23%; turns BN₂ groups"}, {"frequency_cm-1": 633, "symmetry": "Au", "allowed_in": "neither Raman nor infrared", "gruneisen_parameter": 0.39, "slope_cm-1_per_GPa": 4.2, "kinetic_energy_and_motion": "B 85%; bends BN₂ groups"}, {"frequency_cm-1": 633, "symmetry": "B3u", "allowed_in": "infrared", "gruneisen_parameter": 0.39, "slope_cm-1_per_GPa": 4.2, "kinetic_energy_and_motion": "B 85%; bends BN₂ groups"}, {"frequency_cm-1": 635, "symmetry": "Ag", "allowed_in": "Raman", "gruneisen_parameter": 0.4, "slope_cm-1_per_GPa": 4.3, "kinetic_energy_and_motion": "B 82%, N 17%; bends BN₂ groups"}, {"frequency_cm-1": 636, "symmetry": "B3g", "allowed_in": "Raman", "gruneisen_parameter": 0.39, "slope_cm-1_per_GPa": 4.3, "kinetic_energy_and_motion": "B 84%, N 15%; bends BN₂ groups"}, {"frequency_cm-1": 1051, "symmetry": "Ag", "allowed_in": "Raman", "gruneisen_parameter": 0.26, "slope_cm-1_per_GPa": 4.6, "kinetic_energy_and_motion": "N 100%; stretches B–N symmetrically"}, {"frequency_cm-1": 1053, "symmetry": "B3u", "allowed_in": "infrared", "gruneisen_parameter": 0.26, "slope_cm-1_per_GPa": 4.7, "kinetic_energy_and_motion": "N 100%; stretches B–N symmetrically"}, {"frequency_cm-1": 1054, "symmetry": "Au", "allowed_in": "neither Raman nor infrared", "gruneisen_parameter": 0.26, "slope_cm-1_per_GPa": 4.7, "kinetic_energy_and_motion": "N 100%; stretches B–N symmetrically"}, {"frequency_cm-1": 1058, "symmetry": "B3g", "allowed_in": "Raman", "gruneisen_parameter": 0.26, "slope_cm-1_per_GPa": 4.8, "kinetic_energy_and_motion": "N 100%; stretches B–N symmetrically"}, {"frequency_cm-1": 1701, "symmetry": "B1g", "allowed_in": "Raman", "gruneisen_parameter": 0.32, "slope_cm-1_per_GPa": 9.3, "kinetic_energy_and_motion": "B 72%, N 28%; stretches B–N antisymmetrically"}, {"frequency_cm-1": 1705, "symmetry": "B1u", "allowed_in": "infrared", "gruneisen_parameter": 0.32, "slope_cm-1_per_GPa": 9.2, "kinetic_energy_and_motion": "B 72%, N 28%; stretches B–N antisymmetrically"}, {"frequency_cm-1": 1708, "symmetry": "B2g", "allowed_in": "Raman", "gruneisen_parameter": 0.32, "slope_cm-1_per_GPa": 9.3, "kinetic_energy_and_motion": "B 72%, N 28%; stretches B–N antisymmetrically"}, {"frequency_cm-1": 1713, "symmetry": "B2u", "allowed_in": "infrared", "gruneisen_parameter": 0.31, "slope_cm-1_per_GPa": 9.2, "kinetic_energy_and_motion": "B 72%, N 28%; stretches B–N antisymmetrically"}], "bulk_modulus_GPa": 59, "percent_change_of_axes_for_1_percent_of_volume": {"a": 0.3, "b": 0.35, "c": 0.35}}, "ground_state": {"method": "r²SCAN", "program": "dft", "energy_above_hull_meV_per_atom": 0, "magnetic_order": "none"}, "notes_on_the_results": {"notes": ["A separate calculation of its harmonic spectrum, by frozen waves, found no imaginary mode at its own wavevectors."]}, "run_times": {"this_property": ["r²SCAN relaxation in a fixed cell, 6 runs (22 atoms, 90 k-points): from 9 s (1 step) to 19 s (5 steps) on 16 vCPUs (AMD EPYC), summing to 91 s.", "r²SCAN DFPT Γ-point phonons with their ground state, 3 runs (22 atoms, 36 k-points): 38 to 48 s each on 16 vCPUs (AMD EPYC), summing to 2.1 min.", "Together these used 58 vCPU-minutes."]}}